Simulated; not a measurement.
{"property": "binding energies and charge levels of a defect pair", "host": "zinc-blende ZnTe", "formula": "ZnTe", "space_group": "F-43m", "defect": "Cl on a site of Te next to N on a site of Te", "symbol": "Cl_Te–N_Te", "method": "The defects' values and the gaps are calculated by DFT, and not measured. The main ones are the hybrid HSE06's, with r²SCAN's beside them where those were obtained. The program is the DFT code (and for some runs version 0.2.0), a plane-wave PAW code, at 420 eV, with one mean-value k-point in each supercell. In every functional the cell is held at r²SCAN's lattice, and the host's sites and the distances between them are r²SCAN's. At each charge r²SCAN relaxed many starts in the small cell (sites, bonds made or broken, spins and random moves), and the best of those in the main cell. HSE06 then relaxed the best few at the charges that might be stable, with further starts where a carrier might settle on one atom. Charged cells have Kumagai and Oba's correction (Phys. Rev. B 89, 195205), by our own code, with the static permittivity. Band edges are the perfect crystal's in the same functional, a hybrid's from a coarse mesh plus r²SCAN's change to a fine one, and they aren't shifted to the measured gap. As a check of the size, r²SCAN's lowest structures were relaxed again in the large cell. There is no spin–orbit coupling, dispersion term or vibrational energy. Each run's spin is collinear and fixed. Open shells with no net spin were tried only on dangling bonds in a covalent crystal, or where some moments had turned over by themselves. Holes on separate anions were mostly tried only with parallel spins, so their net spin is undecided.", "known_error": "Against 60 measured levels of pairs, most of them in Si and none a deep one in an oxide, this method's HSE06 missed by 0.09 eV on average and by at most 0.42, so close levels or spins may be in the wrong order, and 14 of the 60 came out metastable or at or beyond a band's edge. Against 18 measured binding energies HSE06 missed by 0.21 eV on average and by at most 0.74, nearly always binding too strongly. Other functionals' values weren't checked against measurements. Levels in wide-gap oxides and nitrides are probably less sure, since they move with the share of exact exchange. The large cell moved about 95% of r²SCAN's levels and bindings by 0.09 eV or less, though it tends to move a layered host's further. Searching 61 defects again, with three times the random moves, found a lower state in HSE06 for 5 of them, by 0.2 to 0.5 eV, and at 7 of 183 stable charges.", "definitions": "The two parts are nearest neighbours of their kinds of site, and an interstitial lies beside its partner or on an atom beside it. A binding energy is the separate parts' energy less the pair's, so it's positive where they attract. At a fixed charge the parts share it in the cheapest way that their counted states allow, which may leave a hole (h⁺) or an electron (e⁻) to the crystal. At a given Fermi level each has its own stable charge, and electrons come and go at that level. A neutral defect is the lowest of its neutral state and its charged ones with their carriers given to the crystal, at the band's edge or self-trapped. Each charge has the lowest sites, shape and spin that were found for it, so a level may join states on unlike sites. Levels are thermodynamic. Stable charges, structures and unlabelled values are HSE06's. A level at or just beyond an edge is of a localised state, and may lie inside the real gap, above all where HSE06's is too narrow. Another functional's values are for the same charges, from its own valence band, and may lie outside its own gap. They're left out where no such state was obtained in it, or its lowest isn't counted. A state isn't counted if a carrier has over 30% of its weight spread on the far half of the atoms, so shallow, hydrogen-like levels are missing, and such a donor or acceptor shows as charged across the gap. Nor is one in which the host breaks down at an extreme charge, by joining its anions with more holes than the parts bring or by further atoms leaving their sites, though most that have a milder charge's shape do count, as do most pairs with v_O at +2. Such states weren't searched in full. A state's energy is its cell's less the perfect cell's, with its electrons exchanged at the valence band's top and no reservoir for its atoms. Its nearest atoms are in Å from its middle. An atom's moment is the spin in its share of the cell, which can be a neighbour's dangling bond's. A small v is a vacancy.", "notes_with_values_in_HSE06_unless_they_name_another_method": ["Some of these results are doubtful; see the notes after them."], "band_gap_eV": {"HSE06": 2.24, "r2SCAN": 1.79}, "binding_energies": {"at_fixed_charge": [{"reaction": "Cl_Te(+1) + N_Te(-1) → Cl_Te–N_Te(0)", "binding_eV": {"HSE06": 0.54, "r2SCAN": 0.54, "r2SCAN_in_the_large_cell": 0.54}}, {"reaction": "Cl_Te(-1) + N_Te(-1) → Cl_Te–N_Te(-2)", "binding_eV": {"HSE06": -0.01, "r2SCAN": 0.03, "r2SCAN_in_the_large_cell": 0.03}}], "by_fermi_level_in_HSE06": [{"fermi_level": "the valence band's top", "reaction": "Cl_Te(+1) + N_Te(-1) → Cl_Te–N_Te(0)", "binding_eV": {"HSE06": 0.54}}, {"fermi_level": "mid-gap", "reaction": "Cl_Te(+1) + N_Te(-1) → Cl_Te–N_Te(0)", "binding_eV": {"HSE06": 0.54}}, {"fermi_level": "the conduction band's bottom", "reaction": "Cl_Te(-1) + N_Te(-1) → Cl_Te–N_Te(-2)", "binding_eV": {"HSE06": -0.01}}], "between_neutral_defects_in_HSE06": {"binding_eV": {"HSE06": 2.78}, "with_their_carriers_in_the_crystal": ["Cl_Te(+1)", "N_Te(-1)"]}}, "stable_charges_in_HSE06": [0, -2], "charge_transition_levels": [{"transition": "(0/-2)", "above_valence_band_eV": {"HSE06": 2.08, "r2SCAN": 1.7, "r2SCAN_in_the_large_cell": 1.69}, "below_conduction_band_in_HSE06_eV": 0.16}], "levels_of_metastable_charges_between": [{"transition": "(-1/-2)", "above_valence_band_eV": {"HSE06": 1.68}, "below_conduction_band_in_HSE06_eV": 0.56}], "parts_alone": {"Cl_Te": {"stable_charges_in_HSE06": [1, -1], "charge_transition_levels": [{"transition": "(+1/-1)", "above_valence_band_eV": {"HSE06": 1.8, "r2SCAN": 1.45, "r2SCAN_in_the_large_cell": 1.44}, "below_conduction_band_in_HSE06_eV": 0.44}], "levels_of_metastable_charges_between": [{"transition": "(0/-1)", "above_valence_band_eV": {"HSE06": 1.27, "r2SCAN": 0.93, "r2SCAN_in_the_large_cell": 0.92}, "below_conduction_band_in_HSE06_eV": 0.96}]}, "N_Te": {"stable_charges_in_HSE06": [-1], "charge_transition_levels": []}}, "states": [{"method": "HSE06", "charge": 2, "stable_for_fermi_levels_eV": null, "net_spin_μB": 0, "structure": "One Zn lies between the sites, with 1 N at 1.89 Å, 3 Te at 2.61 to 3.34 Å and 1 Zn at 3.25 Å. One N lies between the sites, with 2 Zn at 1.85 to 1.89 Å and 1 Te at 2.02 Å. One Cl lies 0.47 Å from a 4-fold site of Te, with 3 Zn at 2.42 to 2.62 Å. A 4-fold site of Zn is empty, 1.74 Å from the Zn, 3.37 Å from the N and 5.46 Å from the Cl. A 4-fold site of Te is empty, 2.60 Å from the Zn, 2.51 Å from the N and 4.58 Å from the Cl. The two empty sites are 2.65 Å apart.", "energy_eV": {"HSE06": 12508.055}, "of_which_Kumagai_Oba_correction_eV": 0.205}, {"method": "HSE06", "charge": 1, "stable_for_fermi_levels_eV": null, "net_spin_μB": 1, "structure": "One N lies 0.65 Å from a 4-fold site of Te, with 3 Zn at 1.92 to 1.98 Å. One Cl lies 0.31 Å from a 4-fold site of Te, with 3 Zn at 2.51 to 2.63 Å. Those two atoms are 4.81 Å apart. Its largest moments, in μB, are 0.85 on N.", "energy_eV": {"HSE06": 12507.16}, "of_which_Kumagai_Oba_correction_eV": 0.01}, {"method": "HSE06", "charge": 0, "stable_for_fermi_levels_eV": [0.0, 2.08], "net_spin_μB": 0, "structure": "One Cl lies 0.32 Å from a 4-fold site of Te, with 3 Zn at 2.52 to 2.59 Å. One N lies on a 4-fold site of Te, with 4 Zn at 1.93 to 2.00 Å. Those two atoms are 4.73 Å apart.", "energy_eV": {"HSE06": 12506.402}, "of_which_Kumagai_Oba_correction_eV": 0, "nearest_atoms": ["Cl -0.10 -1.67 1.67", "N 0.10 1.67 -1.67", "Zn 1.49 0.72 -0.72", "Zn -1.03 2.78 -0.48", "Zn -1.03 0.48 -2.78", "Zn 1.21 2.85 -2.85", "Zn 1.53 -3.03 3.03", "Zn -1.51 -3.02 -0.04", "Zn -1.51 0.04 3.02"]}, {"method": "HSE06", "charge": -1, "stable_for_fermi_levels_eV": null, "net_spin_μB": 1, "structure": "One Cl lies 0.34 Å from a 4-fold site of Te, with 3 Zn at 2.52 to 2.59 Å. One N lies on a 4-fold site of Te, with 4 Zn at 1.93 to 1.99 Å. Those two atoms are 4.78 Å apart. Its largest moments, in μB, are 0.10 on Zn.", "energy_eV": {"HSE06": 12508.876}, "of_which_Kumagai_Oba_correction_eV": 0.171}, {"method": "HSE06", "charge": -2, "stable_for_fermi_levels_eV": [2.08, 2.24], "net_spin_μB": 0, "structure": "One Zn lies between the sites, with 1 N at 1.98 Å, 2 Zn at 2.41 to 2.89 Å and 1 Te at 2.93 Å. One Cl lies 0.75 Å from a 4-fold site of Te, with 3 Zn at 2.38 to 2.79 Å. One Zn lies between the sites, with 1 Zn at 2.41 Å, 2 Te at 2.74 to 2.77 Å and 1 Cl at 2.79 Å. One N lies on a 4-fold site of Te, with 4 Zn at 1.95 to 1.99 Å. A 4-fold site of Zn is empty, 3.98 Å from the Zn, 2.95 Å from the Cl and 1.61 Å from the Zn. A 4-fold site of Zn is empty, 1.11 Å from the Zn, 3.28 Å from the Cl and 2.85 Å from the Zn. The two empty sites are 4.32 Å apart.", "energy_eV": {"HSE06": 12510.556}, "of_which_Kumagai_Oba_correction_eV": 0.578, "nearest_atoms": ["Zn 0.63 0.73 -0.95", "Cl -2.36 -0.12 0.91", "Zn 0.39 -0.53 1.09", "N 1.59 -0.09 -2.48", "Zn 2.65 1.13 -3.56", "Zn 0.33 -1.13 -3.55", "Zn 2.65 -1.30 -1.30", "Te -1.47 2.83 -2.18", "Zn -3.37 1.52 2.30", "Zn -3.30 -1.55 -0.79", "Te -1.54 -2.92 3.63", "Te 1.36 0.03 3.62", "Te 1.44 3.07 0.61", "Te 1.48 -2.99 0.57", "Zn 2.95 1.62 2.20"], "next_state_found": {"method": "HSE06", "higher_by_eV": {"HSE06": 0.02}, "net_spin_μB": 0, "structure": "One Cl lies between the sites, with 3 Zn at 2.39 to 2.86 Å. One Zn lies between the sites, with 1 Zn at 2.42 Å, 2 Te at 2.77 Å and 1 Cl at 2.86 Å. One N lies on a 4-fold site of Te, with 4 Zn at 1.96 to 2.00 Å. A 4-fold site of Zn is empty, 3.11 Å from the Cl, 1.41 Å from the Zn and 5.16 Å from the N. A 4-fold site of Te is empty, 1.04 Å from the Cl, 1.99 Å from the Zn and 4.43 Å from the N. The two empty sites are 2.65 Å apart."}}], "search": {"charges_tried": [-4, -3, -2, -1, 0, 1, 2], "r2SCAN_relaxations_in_the_small_cell": 311, "r2SCAN_relaxations_in_the_main_cell": 38, "HSE06_relaxations": 14}, "host_crystal": {"lattice": "relaxed in r²SCAN", "primitive_cell_Å": ["3.0569 -3.0569 0.0000", "-3.0569 0.0000 -3.0569", "3.0569 3.0569 0.0000"], "atoms_Å": ["Zn 0.0000 0.0000 0.0000", "Te 1.5284 -1.5284 -1.5284"], "static_permittivity_in_r2SCAN_xx_yy_zz": [10.5, 10.5, 10.5], "supercells": {"small": {"atoms": 64, "nearest_image_Å": 12.2}, "main": {"atoms": 216, "nearest_image_Å": 18.3, "matrix": [[-3, -6, -3], [-3, 0, 3], [-3, 0, -3]], "k_point": [0.23, -0.23, -0.25]}, "large": {"atoms": 384, "nearest_image_Å": 24.5}}}, "notes_on_the_results": {"notes_with_values_in_HSE06_unless_they_name_another_method": ["Cl_Te–N_Te(-2) has more of the host's atoms off their sites than at 0, so its further carriers may be held by the rearranged host as much as by the defect.", "Cl_Te(-1) has more of the host's atoms off their sites than at +1, so its further carriers may be held by the rearranged host as much as by the defect."]}, "run_times": ["search of many r²SCAN relaxations, four at a time, in the small cell, 11 runs (64 atoms): 1,200 to 4,279 s each on 16 vCPUs (AMD EPYC, Intel Xeon).", "r²SCAN relaxation, in the main cell, 40 runs: 6 to 33 s each on one H100.", "HSE06 band edges, in the primitive cell (2 atoms): 12 s on 32 vCPUs (AMD EPYC).", "r²SCAN band edges, in the primitive cell, 2 runs (2 atoms): 6 to 27 s each on 32 vCPUs (AMD EPYC).", "HSE06 relaxation, in the main cell, 15 runs: 19 to 9,718 s each on one H100.", "r²SCAN relaxation, in the large cell, 3 runs: 12 to 23 s each on one H100."]}